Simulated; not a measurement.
{"formula": "Sc3CuN", "space_group": "Imma", "property": "relaxed structure and formation energy", "method": {"name": "r²SCAN", "program": "dft", "known_error": "On compounds other than oxides and halides in our tests, it missed measured formation enthalpies by 0.06 eV per atom and volumes by 1.6% on average. Its competing phases and elements may have used one too. Put on one zero, their energies agreed within 0.13 meV per atom in nine of ten, but about one magnetic run in fifty ended in another state."}, "notes": ["The hull is built from a list of measured and predicted phases of these elements, in the same method. Most of those were relaxed by a learned potential and then loosely by DFT, which in a few left the potential's cell as it was.", "In our tests the cohesive energies of 22 transition metals missed by 0.4 eV per atom on average, and a compound carries its elements' errors in proportion.", "The states at the Fermi level are averaged over about 0.1 eV.", "A label such as Sc1 counts that element's sites, in the structure's order.", "The formation energy is relative to hcp Sc (ferromagnetic in r²SCAN, unlike the real metal; the moments lower that metal by about 40 meV per Sc atom), fcc Cu and N₂ molecules.", "Our list of phases has no other structure of this formula, so none was compared."], "structure": {"cell": {"a": 6.217, "b": 8.574, "c": 6.103}, "sites": [["Sc", "4e", 0, 0.25, 0.0895], ["Sc", "8g", 0.25, 0.5471, 0.25], ["Cu", "4e", 0, 0.25, 0.5125], ["N", "4a", 0, 0, 0]], "relaxed_in": "r²SCAN", "before_relaxation": {"source": "a calculated one from the Open Quantum Materials Database", "space_group": "P-1", "cell": {"a": 6.105, "b": 6.12, "c": 6.146, "alpha": 60.2, "beta": 60.57, "gamma": 89.86}, "sites": [["Sc", "2i", 0.2037, 0.3173, 0.9789], ["Sc", "2i", 0.2583, 0.2198, 0.5], ["Sc", "2i", 0.2881, 0.7879, 0.037], ["Cu", "2i", 0.2516, 0.7573, 0.5012], ["N", "1a", 0, 0, 0], ["N", "1e", 0.5, 0.5, 0]]}}, "values": {"formation_energy_eV_per_atom": -1.0, "energy_above_hull_meV_per_atom": 1, "cohesive_energy_eV_per_atom": 5.15, "band_gap_eV": 0.0, "states_at_fermi_level_per_eV_per_atom": 0.7, "unenhanced_sommerfeld_coefficient_mJ_per_K2_per_mol_of_atoms": 1.65, "density_g_per_cm3": 4.34, "volume_Å3_per_atom": 16.27, "magnetic_order": "none", "dimensions_of_bonding": 3, "is_polar": false, "nearest_neighbours_Å": {"Sc–N": 2.21, "Sc–Cu": 2.58}, "neighbours": {"Sc1": "2 N at 2.21 Å (151° apart), 4 Cu (1 at 2.58, 2 at 3.17 and 1 at 3.52 Å) and 10 Sc (4 at 3.12, 4 at 3.14 and 2 at 3.67 Å)", "Sc2": "2 N at 2.22 Å (159° apart), 2 Cu at 2.75 Å and 9 Sc at 3.11 to 3.48 Å [2 more Cu at 3.39 Å]", "Cu": "7 Sc (1 at 2.58, 4 at 2.75 and 2 at 3.17 Å)", "N": "6 Sc (2 at 2.21 and 4 at 2.22 Å) [NSc₆ octahedron]"}, "lowest_mixture_of_other_formulas": [{"formula": "Sc2Cu", "space_group": "Pnma", "share_of_atoms": 0.48, "formation_energy_eV_per_atom": -0.205, "structure_is_by_analogy": true}, {"formula": "Sc6N5", "space_group": "C2/m", "share_of_atoms": 0.44, "formation_energy_eV_per_atom": -2.002, "structure_is_from": "Alexandria"}, {"formula": "ScCu", "space_group": "Pm-3m", "share_of_atoms": 0.08, "formation_energy_eV_per_atom": -0.27, "structure_is_from": "the Materials Project"}], "energy_above_that_mixture_meV_per_atom": 1}, "notes_on_the_results": {"notes": ["DFT reaches this structure both by itself and after a learned potential has taken the relaxation's first steps. No distortion of lower symmetry was looked for, except any that an order of spins or orbitals brings, so the crystal may be unstable against one.", "The crystal's relaxation began in space group P-1 with 10 atoms in the primitive cell, and ended within 0.03 Å of the higher symmetry of space group Imma.", "The relaxed crystal is itself among the listed phases, one from OQMD.", "No lower state came from starting with parallel or opposed spins."]}, "run_times": {"relaxation_and_ground_state": ["The learned potential PET-MAD, first guess at the structure, which DFT may not use (10 atoms): 14 s on 4 vCPUs (AMD EPYC).", "r²SCAN single point, 3 runs (10 atoms): from 13 s (192 k-points, light settings) to 33 s (60 k-points, spin-polarised) on 4 vCPUs (AMD EPYC), summing to 75 s.", "r²SCAN single point, 9 runs (spin-polarised, light settings): from 10 s to 21 s (both of those: 10 atoms, 192 k-points) on 16 vCPUs (AMD EPYC), summing to 2.2 min.", "r²SCAN relaxation, 3 runs (10 atoms): from 11 s (5×5×5 k-mesh, 5 steps) to 19 s (8×8×8 k-mesh, 4 steps) on 16 vCPUs (AMD EPYC), summing to 49 s.", "r²SCAN single point with band energies (10 atoms, 300 k-points, bands at 400 k-points): 17 s on 16 vCPUs (AMD EPYC).", "Together these used 59 vCPU-minutes."]}}